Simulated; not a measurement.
{"formula": "K2Na2IrO4", "space_group": "P2_1/c", "property": "band gap", "method": {"name": "HSE06, without phonons or spin–orbit coupling", "program": "dft", "known_error": "In our one test on a magnet of a 4d or 5d metal HSE06's gap was about 2 eV wider than the measured one, and in 44 magnetic insulators of 3d metals it missed by 0.7 eV on average."}, "notes": ["Whether the gap is direct is judged in the zone of the magnetic cell, which is twice as large as the crystal's primitive cell and folds its bands.", "Excitations within a partly filled d shell can absorb light far below this gap.", "Spin–orbit coupling, which is left out, may change this gap.", "The remaining notes are on the crystal's structure and ground state.", "The magnetic orders were compared without spin–orbit coupling, which is strong on Ir, and can change which is lowest.", "r²SCAN can choose the wrong magnetic order, or give one to a crystal that really has none."], "caution": "The crystal's structure or ground state is in some doubt; see the notes after the results.", "values": {"band_gap_eV": 2.55, "gap_type": "indirect, but nearly direct", "least_direct_gap_eV": 2.56, "band_gap_with_spin_orbit_eV": null}, "structure": {"cell": {"a": 5.986, "b": 11.111, "c": 9.306, "beta": 112.91}, "sites": [["K", "4e", 0.1548, 0.133, 0.2789], ["K", "4e", 0.1657, 0.6377, 0.0027], ["Na", "4e", 0.0668, 0.1081, 0.9069], ["Na", "4e", 0.4313, 0.6128, 0.405], ["Ir", "4e", 0.4862, 0.13, 0.7297], ["O", "4e", 0.2168, 0.0346, 0.7243], ["O", "4e", 0.2415, 0.7248, 0.7603], ["O", "4e", 0.2789, 0.2314, 0.5671], ["O", "4e", 0.2983, 0.5348, 0.5994]], "relaxed_in": "r²SCAN", "starting_structure": "a calculated one from the Materials Project"}, "ground_state": {"method": "r²SCAN", "program": "dft", "energy_above_hull_meV_per_atom": 0, "band_gap_eV": 1.21, "band_gap_with_spin_orbit_eV": 1.07, "magnetic_order": "antiferromagnetic"}, "notes_on_the_results": {"notes": ["HSE06 with spin–orbit coupling isn't set up here for magnets. The change that the coupling makes in r²SCAN would leave a gap of 2.42 eV, but what it does to this partly filled shell there needn't hold in HSE06.", "The remaining notes are on the crystal's structure and ground state.", "The ground state's band edges weren't searched for again with spin–orbit coupling, so its gap with that may be too wide."]}, "run_times": {"this_property": ["HSE06 single point with band energies (72 atoms, 4 k-points, bands at 3 k-points, spin-polarised): 68 s on 32 vCPUs (AMD EPYC)."]}}